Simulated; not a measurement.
{"formula": "Cu2GeSe3", "space_group": "P31m", "property": "plasma frequency and Fermi velocity", "method": {"name": "r²SCAN", "program": "The DFT code and BoltzTraP2 26.3.1", "known_error": "In our tests on 28 metals, its plasma frequencies missed the measured ones by 13% in the median and were mostly too high, most of all in the magnets Fe and FeSn, at 1.7 and 2.6 times the measured."}, "notes": ["BoltzTraP2 interpolated the bands from 116 irreducible k-points. The sums over the Fermi surface are at 300 K, without spin–orbit coupling. The plasma frequency is Drude's, unscreened. All electrons are taken to have one mean free path λ, which isn't calculated. Correlations that make electrons heavier are left out."], "structure": {"cell": {"a": 6.832, "c": 6.477}, "sites": [["Cu", "1a", 0, 0, 0], ["Cu", "3c", 0.3296, 0, 0.4639], ["Ge", "2b", "1/3", "2/3", 0.9972], ["Se", "1a", 0, 0, 0.3653], ["Se", "2b", "1/3", "2/3", 0.3662], ["Se", "3c", 0.3263, 0, 0.8404]], "relaxed_in": "r²SCAN", "starting_structure": "a calculated one from the Open Quantum Materials Database"}, "values": {"plasma_frequency_eV": 1.83, "rms_fermi_velocity_1e5_m_per_s": 2.53, "resistivity_times_mean_free_path_1e-16_ohm_m2": 40.0, "lowest_plasma_frequency_eV": 1.49, "highest_plasma_frequency_eV": 1.98, "resistivity_times_mean_free_path_along_best_axis_1e-16_ohm_m2": 34.5, "resistivity_times_mean_free_path_along_worst_axis_1e-16_ohm_m2": 58.9}, "ground_state": {"method": "r²SCAN", "program": "dft", "energy_above_hull_meV_per_atom": 94, "magnetic_order": "none"}, "notes_on_the_results": {"notes": ["The plasma frequency is 1.98 eV in the ab plane and 1.49 along c, with a root mean square of 1.83. On their own k-mesh, these sums have 0.44 states per eV and atom at the Fermi level.", "The resistivity times λ is 34.5 × 10⁻¹⁶ Ω m² in the ab plane and 58.9 along c, with a harmonic mean of 40.0.", "The remaining notes are on the crystal's structure and ground state.", "Another structure of this formula, a measured one (COD 2108771) in space group Cc, lies 82 meV per atom below the crystal."]}, "run_times": {"this_property": ["r²SCAN single point with band energies, 3 runs (12 atoms, 6×6×6 k-mesh): from 12 s (bands at 44 k-points) to 46 s (bands at 320 k-points) on 16 vCPUs (Intel Xeon), summing to 91 s.", "BoltzTraP2, band interpolation and Boltzmann transport, 2 runs (12 atoms, 4 bands): 2 s (116 irreducible k-points) and 3 s (44 irreducible k-points) on 4 vCPUs (AMD EPYC).", "Together these used 25 vCPU-minutes."]}}